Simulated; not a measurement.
{"formula": "RbO2", "space_group": "Immm", "property": "relaxed structure and formation energy", "method": {"name": "r²SCAN", "program": "dft", "known_error": "On oxides and halides in our tests, it missed measured formation enthalpies by 0.07 eV per atom and volumes by 1% on average. Its competing phases and elements may have used one too. Put on one zero, their energies agreed within 0.13 meV per atom in nine of ten, but about one magnetic run in fifty ended in another state."}, "notes": ["A learned potential took the relaxation's first steps, and DFT finished it. No distortion of lower symmetry was looked for, except any that an order of spins or orbitals brings, so the crystal may be unstable against one.", "The hull is built from a list of measured and predicted phases of these elements, in the same method. Most of those were relaxed by a learned potential and then loosely by DFT, which in a few left the potential's cell as it was.", "The formation energy is relative to bcc Rb and O₂ molecules.", "Where the moments lie on non-metals, the gap in r²SCAN can be far narrower than a hybrid functional's.", "r²SCAN can choose the wrong magnetic order, or give one to a crystal that really has none."], "caution": "Some of these results are doubtful; see the notes after them.", "values": {"formation_energy_eV_per_atom": -0.938, "energy_above_hull_meV_per_atom": 0, "cohesive_energy_eV_per_atom": 3.08, "band_gap_eV": 0.21, "gap_is_direct": false, "least_direct_gap_eV": 0.63, "density_g_per_cm3": 3.31, "volume_Å3_per_atom": 19.62, "magnetic_order": "ferromagnetic", "kind_of_order_is_decided_in_this_method": false, "net_moment_μB_per_formula_unit": 1.0, "dimensions_of_bonding": 3, "is_polar": false, "nearest_neighbours_Å": {"O–O": 1.33, "Rb–O": 2.83}, "neighbours": {"Rb": "10 O (2 at 2.83 and 8 at 2.98 Å)", "O": "1 O at 1.33 Å and 5 Rb (1 at 2.83 and 4 at 2.98 Å)"}, "shortest_distances_of_other_pairs_Å": {"Rb–Rb": 3.89}, "lowest_mixture_of_other_formulas": [{"formula": "Rb4(O2)3", "space_group": "R3c", "share_of_atoms": 0.667, "formation_energy_eV_per_atom": -1.016, "structure_is_from": "our own calculations"}, {"formula": "Rb(O2)2", "space_group": "Cmce", "share_of_atoms": 0.333, "formation_energy_eV_per_atom": -0.573, "structure_is_from": "Alexandria"}], "energy_above_that_mixture_meV_per_atom": -70}, "measured": ["Measured at an unlisted temperature, in space group I4/mmm: a = 4.252 Å and c = 7.044 Å (Helms and Klemm, Zeitschrift für anorganische und allgemeine Chemie 242, 33, 1939; COD 1538157). Cells that old were often given in kX units, and so may be 0.2% too short. The relaxed volume is 7.5% smaller. The relaxed crystal is less symmetric than the measured one: its cell's shape differs by strains of up to 6.2%.", "Measured on RbO2 (I4/mmm): density 3.05 g/cm³.", "Measured on RbO2 (I4/mmm): density 3.06 g/cm³.", "Measured on RbO2 (I4/mmm): formation enthalpy -289 kJ/mol (298 K).", "Measured on RbO2 (I4/mmm): formation enthalpy -284.7 kJ/mol (298 K).", "Measured on RbO2 (I4/mmm): volume 21.23 Å³/atom (diffraction)."], "structure": {"cell": {"a": 3.895, "b": 4.317, "c": 7.002}, "sites": [["Rb", "2a", 0, 0, 0], ["O", "4i", 0, 0, 0.4049]], "relaxed_in": "r²SCAN", "before_relaxation": {"source": "a measured one from the Crystallography Open Database", "space_group": "I4/mmm", "cell": {"a": 4.252, "c": 7.044}, "sites": [["Rb", "2a", 0, 0, 0], ["O", "4e", 0, 0, 0.405]]}}, "notes_on_the_results": {"notes": ["Its volume ends 8% smaller than in the measured structure from which it began, which is beyond the usual error.", "The crystal's relaxation began in space group I4/mmm with 3 atoms in the primitive cell, and didn't keep that symmetry.", "The Rb₄(O₂)₃ in the mixture lies 6 meV per atom below a measured form, which is in space group I-43d (COD 1537464).", "Another structure of this formula, one built by analogy with a form of KO₂, in space group P2_1/c, lies 6 meV per atom above the crystal.", "Another structure of this formula, a measured one (COD 1538157) in space group I4/mmm, lies 15 meV per atom above the crystal.", "The magnetic order is undecided, since an order that lay near or below parallel spins in rougher runs has no final run on this structure.", "The gap depends on the magnetic order: on the k-points of the final runs in r²SCAN, an order with opposed spins at +2.9 meV per O has a gap about 0.3 eV wider than the given order's.", "The band gap is indirect, from the zone-boundary point k = (0, 0, 1) to a point near k = (0.5, 0.5, 0.5). Both edges of the gap belong to the minority spin. The least direct gap within one spin lies at a point near k = (0.52, 0, 0). Here k is in the reciprocal axes of the conventional cell."]}, "run_times": {"relaxation_and_ground_state": ["r²SCAN single point, 11 runs: from 3 s (3 atoms, 144 k-points, spin-polarised) to 16 s (6 atoms, 375 k-points, spin-polarised) on 4 vCPUs, summing to 88 s.", "r²SCAN relaxation, 4 runs (spin-polarised): from 12 s (3 atoms, 9×9×9 k-mesh, 5 steps) to 26 s (3 atoms, 3,888 k-points, 5 steps) on 4 vCPUs (Intel Xeon), summing to 73 s.", "r²SCAN single point with band energies, 3 runs (3 atoms, 750 k-points, spin-polarised): from 7 s (bands at 25 k-points) to 19 s (bands at 548 k-points) on 4 vCPUs, summing to 35 s.", "Together these used 13 vCPU-minutes."]}}